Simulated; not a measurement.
{"formula": "ZnMnF6", "space_group": "R-3", "property": "dielectric response", "method": {"name": "r²SCAN+U (U = 1.7 eV on Mn) finite displacements for the vibrations and the Born charges, by forces and Berry phases, and HSE06 perturbation theory for the electronic permittivity, at 0 K, in its magnetic order", "program": "dft", "known_error": "In our tests of this method on magnetic insulators in which HSE06 gave a value, most of them with a U, the electronic permittivity was typically 5% from the measured one (12 crystals, whose mean errors reached 10%), and the static one typically 7% (15, many measured at room temperature, whose mean errors reached 21%)."}, "notes": ["Perturbation theory here doesn't take r²SCAN with spin, so the electronic permittivity is HSE06's, on the same structure.", "The indices and the reflectance, at normal incidence, hold well below the gap and above the vibrations, and the polarisability is by Clausius and Mossotti's relation. A single permittivity is a mean over directions, and the single index and the reflectance follow from the mean electronic permittivity. The principal indices are listed lowest first, and the birefringence is their spread.", "Tensors have x along a and y in the plane of a and b, and a Born tensor is that of the atom at its site's listed position, with a row for each direction of the field.", "The listed frequencies are harmonic, at Γ and transverse, with each degenerate set given once. Stability away from Γ wasn't calculated.", "The remaining notes are on the crystal's structure and ground state.", "In our tests on five chlorides and bromides, the gap in r²SCAN with a U was up to 1.5 eV too narrow. We have tested no fluoride, whose gap may be several eV too narrow.", "r²SCAN+U can choose the wrong magnetic order, or give one to a crystal that really has none."], "values": {"static_permittivity": 6.51, "electronic_permittivity": 2.71, "ionic_permittivity": 3.8, "refractive_index": 1.65, "principal_refractive_indices": [1.64, 1.64, 1.663], "birefringence": 0.023, "reflectance_below_the_gap": 0.06, "electronic_polarisability_Å3_per_formula_unit": 8.12, "static_permittivity_tensor": [[6.2, 0, 0], [0, 6.2, 0], [0, 0, 7.14]], "electronic_permittivity_tensor": [[2.69, 0, 0], [0, 2.69, 0], [0, 0, 2.77]], "born_charges_e": [{"site": "Zn", "mean": 2.7, "tensor": [[2.62, -0.39, 0], [0.39, 2.62, 0], [0, 0, 2.88]]}, {"site": "Mn", "mean": 3.87, "tensor": [[3.84, 0.48, 0], [-0.48, 3.84, 0], [0, 0, 3.91]]}, {"site": "F", "mean": -1.1, "tensor": [[-1.11, -0.52, 0.63], [-0.49, -1.04, 0.54], [0.59, 0.57, -1.13]]}], "infrared_active_frequencies_cm-1": [173, 179, 228, 281, 354, 375, 592, 597], "permittivity_that_each_adds": [0.91, 1.16, 0.31, 0.14, 0.02, 0.14, 0.73, 0.39], "other_optical_frequencies_cm-1": [133, 211, 304, 317, 496, 630], "highest_polar_longitudinal_frequency_cm-1": 723}, "structure": {"cell": {"a": 4.939, "c": 13.283}, "sites": [["Zn", "3a", 0, 0, 0], ["Mn", "3b", 0, 0, 0.5], ["F", "18f", 0.0207, 0.3823, 0.2457]], "relaxed_in": "r²SCAN+U (U = 1.7 eV on Mn)", "starting_structure": "a calculated one from the Materials Project"}, "ground_state": {"method": "r²SCAN+U", "program": "dft", "energy_above_hull_meV_per_atom": 0, "magnetic_order": "ferromagnetic"}, "notes_on_the_results": {"notes": ["Of the 3.80 that the ions add to the mean permittivity, 1.16 comes from the vibration at 179 cm⁻¹ (kinetic energy 50% F and 46% Zn), 0.91 from that at 173 cm⁻¹ (52% Zn and 46% F) and 0.73 from that at 592 cm⁻¹ (62% F and 38% Mn). The polar vibrations' mean frequency, weighted by what each adds and taken over inverse squares, is 220 cm⁻¹.", "The lowest optical vibration's kinetic energy is 100% F, and the highest one's 100% F.", "The structure's symmetry forbids piezoelectricity.", "For comparison, the crystal was relaxed again and calculated wholly in PBEsol, with a U of 3.9 eV on Mn. Its volume there is 2.3% larger. Its gap on the k-mesh is then 2.57 eV. That gives a mean electronic permittivity of 3.24 and a static one of 7.21, with the lowest vibration at 117 cm⁻¹. That relaxation, and any run in PBEsol with phonons or Berry phases, count in this record's times, but not in its values."]}, "run_times": {"this_property": ["r²SCAN+U finite-difference Γ-point phonons with their ground state (8 atoms, 100 k-points, spin-polarised): 44 s on 16 vCPUs (Intel Xeon).", "r²SCAN+U single point with Berry-phase polarisation, 9 runs (8 atoms, 5×5×5 k-mesh, spin-polarised): 10 to 25 s each on 4 vCPUs (Intel Xeon), summing to 3.4 min.", "HSE06 single point (8 atoms, 3×3×3 k-mesh, spin-polarised): 10 s on 16 vCPUs (Intel Xeon).", "HSE06 DFPT permittivity and Born charges with their ground state (8 atoms, 3×3×3 k-mesh, further k-points of its own for the field's response, spin-polarised): 71 s on 16 vCPUs (Intel Xeon).", "PBEsol+U single point, 2 runs (8 atoms, spin-polarised): 6 s (100 k-points) and 12 s (432 k-points) on 4 vCPUs (AMD EPYC).", "PBEsol+U relaxation (8 atoms, 100 k-points, spin-polarised, 6 steps): 9 s on 4 vCPUs (AMD EPYC).", "PBEsol+U single point with band energies, 2 runs (8 atoms, 432 k-points, spin-polarised): 10 s (bands at 7 k-points) and 15 s (bands at 90 k-points) on 4 vCPUs (AMD EPYC).", "PBEsol+U DFPT Γ-point phonons, permittivity and Born charges with their ground state (8 atoms, 196 k-points, further k-points of its own for the field's response, spin-polarised): 26 s on 16 vCPUs (Intel Xeon).", "Together these used 57 vCPU-minutes."]}}